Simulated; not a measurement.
{"series": "MoHCp(CO)3* → MoHCp(CO)2* + CO* (Cp is cyclopentadienyl, C5H5) on Mo(110)", "what_changes": "the layer that covers the face", "about": "These values are gathered from the members' own records, and the series may have further members that aren't given here. A pair of members is compared in the methods that have both. The methods disagree on it if two put it in opposite orders, each by more than any stated margin, and it's otherwise too close to tell if one is within that margin. Signs are counted likewise. A percentage is null where the mean size is within the margin. Agreement between methods doesn't show that they're right.", "quantities": [{"quantity": "the top above the free molecule, in eV", "methods_and_checks": ["Plane-wave PAW DFT. rev-vdW-DF2 made the structures and vibrations, from starts that learned potentials proposed, and r²SCAN+rVV10, optB88-vdW and RPBE are single points on those structures. optB88-vdW is close kin to rev-vdW-DF2, so their agreement shows little. RPBE has no dispersion, so it binds large fragments too weakly, to the slab and to each other. A star marks what is adsorbed. Energies are electronic, with no zero-point energy unless they say so. PET-MAD ran with D3 dispersion. A covered cell keeps its whole layer, and no barrier to getting through that is counted. Against 15 barriers of small molecules on Ru, Rh, Ir and NiAl, derived from measurements (three are those of functionals that match molecular beams, one of them RPBE), the mean absolute error was 0.41 eV (46% of the mean size) in rev-vdW-DF2, 0.50 (55%) in r²SCAN+rVV10, 0.35 (39%) in optB88-vdW and 0.16 (18%) in RPBE. On average rev-vdW-DF2 put the 7 from the gas 0.56 eV (77%) too low, the 5 splittings on the surface 0.29 eV (31%) too low and the 3 recombinations 0.28 eV (22%) too high. In rev-vdW-DF2, 29 differences between them of over 0.2 eV (0.87 on average) were 58% off, and 86% had the right sign. So rev-vdW-DF2 missed our pass mark (0.2 eV and 25%, with differences under 50% off and 85% right in sign). RPBE met it. Trends between faces are barely tested. No measured case had a halogen, a precursor or a large ligand, or was on Mo or a silicide. That check is of clean faces. Among spectators only two values were checked, water's binding among O on Ru and CO's barrier to burning among O on Rh (with 0.44 of a layer, against the measured 0.5), and the mean absolute error was 0.18 eV (20% of the mean size) in rev-vdW-DF2, 0.33 (37%) in r²SCAN+rVV10, 0.18 (21%) in optB88-vdW and 0.27 (30%) in RPBE. These are too few for a pass."], "members": [{"member": "none", "rev-vdW-DF2": -5.45, "r²SCAN+rVV10": -5.97, "optB88-vdW": -5.22, "RPBE": -2.88}, {"member": "(Cp)*, 3 in the cell, or 1.7 a nm² (Cp is cyclopentadienyl, C5H5)", "note": "The Mo–C distance is already 3.00 Å in the minimum before this saddle, which is past what counts as a bond. Its own record lists doubts.", "rev-vdW-DF2": -5.51, "r²SCAN+rVV10": -6.16, "optB88-vdW": -5.3, "RPBE": -2.65}, {"member": "CO*, 16 in the cell, or 9.1 a nm²", "note": "Its own record lists doubts.", "rev-vdW-DF2": -4.03, "r²SCAN+rVV10": -4.53, "optB88-vdW": -3.85, "RPBE": -0.39}, {"member": "NH*, 16 in the cell, or 9.1 a nm²", "note": "Its own record lists doubts. ", "rev-vdW-DF2": -3.99, "r²SCAN+rVV10": -4.51, "optB88-vdW": -3.71, "RPBE": -0.94}, {"member": "H*, 20 in the cell, or 11.4 a nm²", "note": "The saddle's mode hardly changes the reacting Mo–C distance, so it's mainly another motion, such as a turn, a slide or an approach to the slab. Its own record lists doubts.", "rev-vdW-DF2": -4.49, "r²SCAN+rVV10": -5.04, "optB88-vdW": -4.18, "RPBE": -1.74}, {"member": "O*, 20 in the cell, or 11.4 a nm²", "note": "Its own record lists doubts. ", "rev-vdW-DF2": -2.43, "r²SCAN+rVV10": -2.91, "optB88-vdW": -2.3, "RPBE": 0.08}], "agreement": {"margin": 0.05, "all methods but RPBE": {"on_each_member's_sign": {"agree": 6, "disagree": 0}, "on_each_pair's_order": {"agree": 14, "disagree": 0, "too_close_to_tell": 1}}, "all methods": {"on_each_member's_sign": {"agree": 5, "disagree": 1}, "on_each_pair's_order": {"agree": 13, "disagree": 2}}, "r²SCAN+rVV10 against rev-vdW-DF2": {"on_each_member's_sign": {"agree": 6, "disagree": 0}, "on_each_pair's_order": {"agree": 14, "disagree": 0, "too_close_to_tell": 1}, "mean_difference": -0.537, "mean_absolute_difference_as_percent_of_the_mean_size": 12.4, "mean_absolute_difference_in_changes_between_members_as_percent_of_their_mean_size": 4.9}, "optB88-vdW against rev-vdW-DF2": {"on_each_member's_sign": {"agree": 6, "disagree": 0}, "on_each_pair's_order": {"agree": 14, "disagree": 0, "too_close_to_tell": 1}, "mean_difference": 0.223, "mean_absolute_difference_as_percent_of_the_mean_size": 5.2, "mean_absolute_difference_in_changes_between_members_as_percent_of_their_mean_size": 6.0}, "RPBE against rev-vdW-DF2": {"on_each_member's_sign": {"agree": 5, "disagree": 1}, "on_each_pair's_order": {"agree": 13, "disagree": 1, "too_close_to_tell": 1}, "mean_difference": 2.9, "mean_absolute_difference_as_percent_of_the_mean_size": 67.1, "mean_absolute_difference_in_changes_between_members_as_percent_of_their_mean_size": 35.6}}}]}